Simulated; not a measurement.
{"formula": "CsKBiF6", "space_group": "P-31c", "property": "band gap", "method": {"name": "HSE06, without phonons or spin–orbit coupling, but for the values that name the coupling", "program": "dft", "known_error": "We have no test on such magnets, and in our tests on 44 magnetic insulators of 3d metals HSE06 missed the measured gap by 0.7 eV on average."}, "notes": ["Whether the gap is direct is judged in the zone of the magnetic cell, which is twice as large as the crystal's primitive cell and folds its bands.", "That is with the moments along c, and is only an estimate, since a magnet's band edges may be other states in the two methods.", "The remaining notes are on the crystal's structure and ground state.", "r²SCAN can choose the wrong magnetic order, or give one to a crystal that really has none."], "caution": "The crystal's structure or ground state is in some doubt; see the notes after the results.", "structure": {"cell": {"a": 6.599, "c": 11.608}, "sites": [["Cs", "2b", 0, 0, 0], ["K", "2c", "1/3", "2/3", 0.25], ["Bi", "2d", "2/3", "1/3", 0.25], ["F", "12i", 0.0575, 0.4032, 0.6479]], "relaxed_in": "r²SCAN", "starting_structure": "a calculated one from the Alexandria database"}, "values": {"band_gap_eV": 1.58, "gap_type": "indirect, but nearly direct", "least_direct_gap_eV": 1.6, "band_gap_with_spin_orbit_eV": 1.58, "sizes_of_the_largest_moments_within_atomic_spheres_μB": {"Bi": 0.15, "F": 0.12}}, "ground_state": {"method": "r²SCAN", "program": "dft", "energy_above_hull_meV_per_atom": 76, "band_gap_eV": 0.68, "band_gap_with_spin_orbit_eV": 0.68, "magnetic_order": "antiferromagnetic"}, "notes_on_the_results": {"notes": ["Spin–orbit coupling doesn't change the gap in r²SCAN on this structure, and so is taken not to change HSE06's.", "The coupling changes the ground state's gap by at most a third, and on average narrows its direct gaps by under a third of the least one, so the bands are taken not to be inverted by it.", "The remaining notes are on the crystal's structure and ground state.", "Each spin is spread over several atoms or lies between them. The spin density's absolute value adds up to 1.11 μB per formula unit, and the moments within atomic spheres, without their signs, to 0.87. The state that counts as parallel spins has a net moment of 1.00 μB per formula unit.", "The ground state's band edges weren't searched for again with spin–orbit coupling, so its gap with that may be too wide.", "By the formula's charges, its Bi has a partly filled s shell, so in the real crystal those ions may split into two valences, and have no moments. In our tests the lowest forms of BaBiO₃, SrBiO₃ and BiO₂ had two Bi sites and no moments."]}, "run_times": {"this_property": ["HSE06 single point with band energies (36 atoms, 8 k-points, bands at 4 k-points, spin-polarised): 91 s on 32 vCPUs (Intel Xeon)."]}}